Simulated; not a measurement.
{"material": "amorphous Al₇₆Zr₁₈Si₆ oxide", "nominal_atomic_percent": {"Al": 29.01, "O": 61.83, "Si": 2.29, "Zr": 6.87}, "how_its_cells_were_made": "The learned potential PET-MAD-S 1.6 cooled 6 melts of about 99 atoms (starting temperature 2900 to 3300 K) at 65 to 73 K/ps, with its pressure corrected to DFT's, to 45% of their starting temperature, and then to 300 K in a few ps. VASP, in r²SCAN+rVV10 without spin, then relaxed each glass's atoms and volume at 0 K. Springs kept the hot anions from pairing. So fast a quench leaves more disorder than a real glass has, and the composition may really crystallise or unmix.", "cell": "Number 4 of 6. One cell's values scatter about the glass's.", "atoms_in_the_cell": {"Al": 28, "O": 60, "Si": 2, "Zr": 7}, "structure": {"method": "A learned potential's quench, last relaxed in r²SCAN+rVV10 by our DFT code.", "cubic_cell_side_angstrom": 10.256, "positions_angstrom": {"Al": [[0.27, 3.31, 7.35], [9.48, 9.24, 1.46], [6.27, 3.08, 6.98], [6.33, 7.31, 1.57], [2.4, 1.77, 6.29], [8.16, 3.23, 9.18], [4.9, 7.85, 8.97], [6.03, 9.0, 4.07], [2.31, 2.6, 9.56], [3.32, 10.05, 8.87], [1.47, 6.05, 2.88], [5.24, 2.1, 9.77], [3.21, 3.88, 4.2], [3.88, 5.23, 0.43], [4.29, 6.62, 3.23], [4.57, 9.88, 1.35], [6.75, 5.92, 7.42], [1.78, 8.55, 0.25], [1.63, 10.05, 3.13], [9.21, 5.75, 6.99], [4.0, 1.0, 3.77], [7.03, 1.34, 4.97], [8.1, 4.35, 1.83], [0.45, 8.04, 5.13], [5.25, 2.81, 2.0], [9.96, 0.63, 5.37], [7.94, 7.92, 9.25], [9.0, 6.69, 2.82]], "O": [[8.47, 8.37, 2.53], [6.67, 1.32, 6.75], [10.14, 10.16, 6.92], [9.72, 4.26, 6.08], [1.44, 9.82, 9.28], [4.46, 5.05, 4.0], [8.85, 4.29, 0.17], [9.5, 2.26, 8.4], [0.14, 6.84, 3.95], [3.31, 10.17, 2.55], [1.89, 2.67, 7.83], [8.61, 4.93, 3.63], [4.31, 6.1, 9.09], [6.99, 2.12, 9.68], [3.06, 0.39, 7.19], [4.73, 9.1, 5.56], [6.41, 7.83, 10.13], [5.44, 4.96, 6.62], [0.97, 1.45, 2.81], [10.2, 7.22, 6.63], [0.96, 2.75, 0.43], [0.0, 6.02, 1.71], [6.02, 7.55, 7.58], [2.7, 7.22, 3.35], [0.32, 9.61, 4.32], [0.99, 9.03, 1.76], [2.46, 5.6, 6.62], [3.88, 2.62, 3.13], [5.88, 7.15, 3.96], [7.44, 4.13, 7.85], [9.35, 8.6, 10.1], [8.75, 1.65, 4.62], [7.72, 5.97, 5.91], [1.53, 4.38, 3.82], [4.81, 6.35, 1.55], [9.54, 0.71, 0.86], [2.35, 5.3, 1.42], [3.47, 1.36, 9.74], [0.25, 4.98, 8.25], [5.31, 1.21, 1.19], [3.59, 8.87, 0.15], [1.43, 7.02, 9.68], [5.68, 8.87, 2.26], [2.65, 4.33, 9.47], [4.75, 3.64, 0.53], [3.39, 3.11, 5.77], [6.62, 3.69, 2.59], [7.57, 6.1, 1.81], [6.58, 3.15, 5.19], [0.73, 2.11, 5.7], [9.36, 3.03, 2.26], [2.74, 0.45, 4.9], [7.99, 9.41, 8.26], [3.36, 8.36, 7.81], [7.32, 9.58, 5.18], [5.69, 0.71, 3.96], [2.03, 8.33, 5.86], [4.89, 2.83, 8.12], [5.13, 9.8, 8.67], [8.23, 6.46, 8.37]], "Si": [[3.26, 9.33, 6.2], [0.08, 1.95, 1.56]], "Zr": [[6.56, 5.03, 4.48], [6.41, 9.57, 7.06], [1.72, 7.04, 7.62], [9.98, 3.44, 4.25], [0.68, 5.09, 0.07], [9.7, 0.15, 8.78], [3.73, 4.46, 7.6]]}}, "density": {"method": "The volume that VASP's r²SCAN+rVV10 gave after the learned potential's quench.", "known_error": "It was 4% from the measured density (root mean square) in 45 oxide glasses and dense films.", "g_per_cm3": 3.71}, "thermal_conductivity": {"method": "Calculated by the harmonic theory of Allen and Feldman, in r²SCAN+rVV10 without spin, by our plane-wave PAW DFT code. That relaxed the cell's atoms again at its volume, to 0.003 eV/Å, and found its force constants by perturbation theory, at 500 eV and Γ. They were interpolated to 4×4×4 wavevectors, with the long-ranged forces of the Born charges. A mode's diffusivity sums its couplings to the others by the heat flux, and we gave that sum's delta function a Gaussian's standard deviation of 1.5 meV, which is four spacings of the lower half of the modes. The modes have Bose–Einstein statistics, and the structure is frozen at every temperature. Anharmonicity, the long free paths of sound waves, any electrons' heat and a film's interfaces are left out.", "known_error": "It usually reads low, and it failed its check on films. For about 55 bulk oxide glasses at room temperature, it gave a median 0.8 of the measured value, and 0.65 to 1.1 for eight in ten. About a quarter of those were measured as diffusivities, which we multiplied by our own heat capacities. For 19 oxide and nitride films the median was 0.8 too, but that range was 0.5 to 1.6, and it predicted the changes between one laboratory's films no better than assuming none. In–Zn and In–Ga–Zn oxides read 0.45 to 0.75, and no oxide of Hf or Zr could be checked. Other temperatures are nearly unchecked, and the cold values can be much lower still, as Si₃N₄'s was at 100 K.", "at_300_k_w_per_m_k": 1.26, "along_x_y_and_z_at_300_k_w_per_m_k": [1.25, 1.29, 1.23], "by_temperature_w_per_m_k": {"100 K": 0.499, "150 K": 0.774, "200 K": 0.986, "250 K": 1.14, "300 K": 1.26, "400 K": 1.41, "500 K": 1.5, "600 K": 1.55}}, "dielectric_response": {"method": "Perturbation theory in r²SCAN+rVV10 by our DFT code, on a shifted 2×2×2 mesh, with the ions' part from the harmonic modes at Γ. One soft mode can dominate that part in a cell.", "known_error": "These weren't themselves checked against measurements. In 356 oxide cells both constants were a median 2% above those of a method in VASP, whose static constant erred by about 25% against measured oxides. That one was 1.6 to 1.8 times too high for five of nine films with much La or Zr, and only 0.4 to 0.6 of the four highest measured constants, those of Nb₂O₅, SrTa₂O₆, LaLuO₃ and a bismuth borate.", "electronic_dielectric_constant": 3.2, "static_dielectric_constant": 12.0, "mean_born_charges_e": {"Al": 2.86, "O": -1.99, "Si": 3.38, "Zr": 4.67}}, "run_times": ["r²SCAN+rVV10 relaxation, perturbation theory with a field and Allen–Feldman sums in our DFT code (97 atoms): 309 s on 16 vCPUs (AMD EPYC)."]}